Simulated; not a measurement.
{"formula": "Fr2MnF4", "space_group": "I4/mmm", "property": "band gap", "method": {"name": "HSE06, without phonons or spin–orbit coupling, but for the values that name the coupling", "program": "dft"}, "notes": ["Whether the gap is direct is judged in the zone of the magnetic cell, which is twice as large as the crystal's primitive cell and folds its bands.", "Excitations within a partly filled d shell can absorb light far below this gap.", "That is with the moments along c, and is only an estimate, since a magnet's band edges may be other states in the two methods.", "The remaining notes are on the crystal's structure and ground state.", "Nearly all the compounds of Fr from which the hull is built are copies of like elements' compounds, so a missing competing phase is likelier than usual.", "r²SCAN+U can choose the wrong magnetic order, or give one to a crystal that really has none."], "structure": {"cell": {"a": 4.388, "c": 15.113}, "sites": [["Fr", "4e", 0, 0, 0.3513], ["Mn", "2a", 0, 0, 0], ["F", "4c", 0, 0.5, 0], ["F", "4e", 0, 0, 0.1379]], "relaxed_in": "r²SCAN+U (U = 1.7 eV on Mn)", "starting_structure": "a guess, made by putting other elements into another crystal's structure, with its cell estimated from like compounds, by learned potentials and a fit to DFT's volumes"}, "values": {"band_gap_eV": 4.55, "gap_type": "indirect", "least_direct_gap_eV": 4.63, "band_gap_with_spin_orbit_eV": 4.56, "sizes_of_the_largest_moments_within_atomic_spheres_μB": {"Mn": 4.23}}, "ground_state": {"method": "r²SCAN+U", "program": "dft", "energy_above_hull_meV_per_atom": 0, "band_gap_eV": 3.67, "band_gap_with_spin_orbit_eV": 3.68, "magnetic_order": "antiferromagnetic"}, "notes_on_the_results": {"notes": ["The gap with spin–orbit coupling is HSE06's, plus the 0.01 eV that the coupling adds to the gap in r²SCAN+U on this structure.", "The remaining notes are on the crystal's structure and ground state.", "Rough estimates put some other structures of this formula higher. They rest partly on a stored DFT result in the DFT code's r²SCAN+U+rVV10, shifted by a fit to the scale of the DFT code's r²SCAN+U, and partly on a structure that a learned potential relaxed, and DFT didn't."], "on_the_method": {"known_error": "We have no test on such salts of divalent manganese, and in our tests on ten ionic halides without moments, to which it gave 4 to 6 eV, HSE06 was 1.1 to 2.6 eV narrower than the measured band gap."}}, "run_times": {"this_property": ["HSE06 single point with band energies (14 atoms, 3×3×3 k-mesh, bands at 6 k-points, spin-polarised): 22 s on 32 vCPUs (AMD EPYC)."]}}